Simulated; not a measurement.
{"formula": "CaIn2HfO6", "space_group": "R3", "property": "electric field gradients and quadrupole couplings", "method": {"name": "r²SCAN", "program": "dft", "known_error": "In our tests on 74 crystals, 83 quadrupole couplings of various elements lay typically 10% from the measured ones, and within 25% four times in five, though small ones can be far off."}, "notes": ["The gradients are for atoms at rest. Vzz is the tensor's principal value of largest size. A coupling is the size of eQVzz/h, for the isotope's tabulated quadrupole moment Q (Stone, IAEA, INDC(NDS)-0833, 2021). A site's number counts its element's sites in the structure's order.", "Spin–orbit coupling is left out, which can move the gradients at and beside In and Hf. In our tests it moved some heavy elements' by next to nothing, and Bi's in Bi₂Se₃ by over half.", "The remaining notes are on the crystal's structure and ground state.", "The gap in r²SCAN is typically 20 to 30% too narrow, by our tests."], "values": {"sites": {"Ca": {"Vzz_1e21_V_per_m2": 2.33, "asymmetry": 0.0, "isotope": "43Ca", "quadrupole_coupling_size_MHz": 2.3, "highest_NQR_line_MHz": 0.493}, "In1": {"Vzz_1e21_V_per_m2": 6.83, "asymmetry": 0.0, "Vzz_axis": "along c", "isotope": "115In", "quadrupole_coupling_size_MHz": 127, "highest_NQR_line_MHz": 21.2}, "In2": {"Vzz_1e21_V_per_m2": 1.39, "asymmetry": 0.0, "Vzz_axis": "along c", "isotope": "115In", "quadrupole_coupling_size_MHz": 25.9, "highest_NQR_line_MHz": 4.32}, "Hf": {"Vzz_1e21_V_per_m2": 10.8, "asymmetry": 0.0, "isotope": "177Hf", "quadrupole_coupling_size_MHz": 881, "highest_NQR_line_MHz": 189}, "O1": {"Vzz_1e21_V_per_m2": 5.08, "asymmetry": 0.4, "isotope": "17O", "quadrupole_coupling_size_MHz": 3.15, "highest_NQR_line_MHz": 0.917}, "O2": {"Vzz_1e21_V_per_m2": 5.33, "asymmetry": 0.39, "isotope": "17O", "quadrupole_coupling_size_MHz": 3.3, "highest_NQR_line_MHz": 0.961}}}, "structure": {"cell": {"a": 5.548, "c": 14.742}, "sites": [["Ca", "3a", 0, 0, 0], ["In", "3a", 0, 0, 0.2171], ["In", "3a", 0, 0, 0.7197], ["Hf", "3a", 0, 0, 0.5096], ["O", "9b", 0.0146, 0.3564, 0.7832], ["O", "9b", 0.0657, 0.6916, 0.2761]], "relaxed_in": "r²SCAN", "starting_structure": "a calculated one from the Alexandria database"}, "ground_state": {"method": "r²SCAN", "program": "dft", "energy_above_hull_meV_per_atom": 67, "magnetic_order": "none"}, "notes_on_the_results": {"notes": ["By Löwdin's projections, In1's p orbital along the axis of Vzz holds 0.39 electrons, and the two across it 0.41 each on average; In2's p orbital along the axis of Vzz holds 0.39 electrons, and the two across it 0.40 each on average. These counts move charge from anions to cations, so they compare only between sites with like neighbours, and to about 0.03 electron. In our tests an imbalance of under 0.2 electron followed the gradient poorly."]}, "run_times": {"this_property": ["r²SCAN single point with electric field gradients (10 atoms, 7×7×7 k-mesh): 12 s on 4 vCPUs (AMD EPYC).", "r²SCAN single point (10 atoms, 7×7×7 k-mesh): 20 s on 4 vCPUs (AMD EPYC).", "Together these used 2.1 vCPU-minutes."]}}